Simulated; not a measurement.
{"subject": "Segregation of P in place of Ni to the coincidence interface of NiAl(110) with two sheets of graphene", "series": ["Guests in place of Ni at the coincidence interface of NiAl(110) with two sheets of graphene, in which the guest changes", "P in place of Ni at the interfaces of NiAl (CsCl type), in which the other material or the faces that meet changes"], "method": "Plane-wave PAW r²SCAN+rVV10, at a cutoff of 480 eV, with no spin–orbit coupling, zero-point energy or entropy. The periodic cell has 188 sites and one guest for every 1.04 nm² of the interface, 8.6 Å from its images. Its size is fixed, and its second interface, whose atoms are held, is 13.7 Å away across the NiAl. The learned potential PET-MAD proposed forms at the interface from 84 starts. r²SCAN+rVV10 relaxed 13 of those forms, mostly the likeliest to be lowest. The perfect crystal, in a cell of 128 sites, was searched likewise. Throughout, the perfect crystal included, the guest replaces one Ni atom. It may prefer another sort of site, which isn't compared here. A guest beside a vacancy wasn't tried, and a large one may lie lower there. Nor was it tried on the sites of the C or inside that, where it may lie lower. Relaxations ran to 0.015 eV/Å, looser than the program's default, on 5 k-points with a Gaussian smearing of 0.25 eV. Each energy is a single point on 29 k-points, at a smearing of 0.15 eV, with a search for lower electronic states, extrapolated to no smearing. In those the program solves a few k-points and interpolates to the rest, which isn't its default, and the search's trials take a coarser mesh. The other cells' meshes are about as dense. The other methods are such single points on r²SCAN+rVV10's lowest structures, scaled to their own volume of NiAl: rev-vdW-DF2 (390 eV, lengths × 1.0083) and RPBE+D4 (390 eV, lengths × 0.9979). Neighbours are an element's atoms up to 1.25 times as far as its nearest. A segregation energy is a form's energy less that of the guest's lowest form in the perfect crystal, so a negative one means that the interface binds it. Whether the guest would dissolve or precipitate isn't tested.", "known_errors": "In our tests on 6 cases at interfaces, twice the area moved the lowest segregation energy by 0.04 eV on average (8% of the mean size, and at most 0.11 eV), and the change in the work of separation by 0.07 eV on average (8% of the mean size, and at most 0.18 eV). Harder searches on other potentials found a form over 0.05 eV lower, in the bulk or at the interface, in none of 20 random cases, and on the faces in 4 of 20. None of those tests had a compound wire or SiO2. ", "lab_check": "Too few measurements could be compared to pass or fail our segregation energies at interfaces. Against the only one, a loosely measured enthalpy at Al's interface with Al₂O₃, r²SCAN bound the guest too weakly, by 57% of the measured size.", "clean_interface": {"method": "r²SCAN+rVV10", "surface_cells_of_wire_and_partner": [9, 20], "angle_between_their_shortest_lattice_vectors_deg": 30.0, "wire_strain_percent": 0, "partner_principal_strains_percent": [0.8, -1.2], "wire_thickness_A": 13.7, "partner_thickness_A": 7.0, "wire_atoms_in_a_full_layer": 18, "wire_atoms_added_at_the_interface": 0, "wires_outer_layers": [{"atoms": 18, "spacing_from_the_partners_first_layer_A": 3.64}], "pairs_across_the_interface": {"Al-C": {"shortest_A": 3.58}, "Ni-C": {"shortest_A": 3.73}}, "work_of_separation_J_m2": 0.39, "work_of_parting_one_layer_within_the_wire_J_m2": 4.08, "found_by": "learned potentials' searches over translations and the number of the wire's formula units, with the lowest forms relaxed in r²SCAN+rVV10. The orientation and termination were chosen, and the interface was kept sharp."}, "in_the_perfect_crystal": [{"form": "in place of Ni", "r²SCAN+rVV10": {"site_without_the_guest": {"neighbours": "8 Al at a mean 2.47 Å and 6 Ni at a mean 2.86 Å", "Voronoi_volume_A3": 11.7}, "guest_to_neighbours_A": {"Al": [2.54, 2.55, 2.55, 2.55, 2.55, 2.55, 2.55, 2.55], "Ni": [2.88, 2.88, 2.88, 2.89, 2.9, 2.9]}, "guest_Voronoi_volume_A3": 12.5, "largest_move_of_the_host_A": 0.08, "guest_Bader_charge_e": -2.03}}], "at_the_interface": [{"form": "in place of Ni, 1.3 Å from the plane", "such_places_per_nm2": 1.92, "r²SCAN+rVV10": {"site_without_the_guest": {"neighbours": "6 Al at a mean 2.45 Å and 4 Ni at a mean 2.83 Å", "Voronoi_volume_A3": 15.5}, "guest_off_that_site_A": 0.85, "guest_to_neighbours_A": {"Ni": [2.34], "Al": [2.4, 2.4, 2.61, 2.86, 2.87], "C": [3.2, 3.4, 3.41, 3.64, 3.77, 3.8, 3.95]}, "guest_Voronoi_volume_A3": 17.9, "largest_move_of_the_host_A": 0.17, "guest_Bader_charge_e": -1.66, "segregation_energy_eV": -1.91}}, {"form": "in place of Ni, 1.3 Å from the plane", "such_places_per_nm2": 0.96, "r²SCAN+rVV10": {"site_without_the_guest": {"neighbours": "6 Al at a mean 2.45 Å and 4 Ni at a mean 2.83 Å", "Voronoi_volume_A3": 15.4}, "guest_off_that_site_A": 0.86, "guest_to_neighbours_A": {"Ni": [2.34], "Al": [2.39, 2.39, 2.61, 2.87, 2.87], "C": [3.23, 3.25, 3.64, 3.65, 3.67, 3.69, 4.0, 4.01, 4.03]}, "guest_Voronoi_volume_A3": 18.0, "largest_move_of_the_host_A": 0.16, "guest_Bader_charge_e": -1.66, "segregation_energy_eV": -1.91}}, {"form": "in place of Ni, 1.3 Å from the plane", "such_places_per_nm2": 0.96, "r²SCAN+rVV10": {"site_without_the_guest": {"neighbours": "6 Al at a mean 2.45 Å and 4 Ni at a mean 2.83 Å", "Voronoi_volume_A3": 15.5}, "guest_off_that_site_A": 0.85, "guest_to_neighbours_A": {"Ni": [2.34], "Al": [2.4, 2.4, 2.6, 2.87, 2.87]}, "guest_Voronoi_volume_A3": 17.8, "largest_move_of_the_host_A": 0.16, "guest_Bader_charge_e": -1.66, "segregation_energy_eV": -1.9}}, {"form": "in place of Ni, 1.3 Å from the plane", "such_places_per_nm2": 0.96, "r²SCAN+rVV10": {"site_without_the_guest": {"neighbours": "6 Al at a mean 2.45 Å and 4 Ni at a mean 2.83 Å", "Voronoi_volume_A3": 15.5}, "guest_off_that_site_A": 0.85, "guest_to_neighbours_A": {"Ni": [2.34], "Al": [2.39, 2.39, 2.6, 2.87, 2.87], "C": [3.21, 3.29, 3.6, 3.61, 3.73, 3.74, 3.99, 4.01]}, "guest_Voronoi_volume_A3": 18.0, "largest_move_of_the_host_A": 0.16, "guest_Bader_charge_e": -1.66, "segregation_energy_eV": -1.9}}, {"form": "in place of Ni, 1.3 Å from the plane (the roomiest site)", "such_places_per_nm2": 1.92, "r²SCAN+rVV10": {"site_without_the_guest": {"neighbours": "6 Al at a mean 2.45 Å and 4 Ni at a mean 2.83 Å", "Voronoi_volume_A3": 15.5}, "guest_off_that_site_A": 0.84, "guest_to_neighbours_A": {"Ni": [2.34], "Al": [2.4, 2.4, 2.6, 2.86, 2.87], "C": [3.21, 3.32, 3.57, 3.59, 3.77, 3.79]}, "guest_Voronoi_volume_A3": 17.9, "largest_move_of_the_host_A": 0.17, "guest_Bader_charge_e": -1.66, "segregation_energy_eV": -1.9}}, {"form": "in place of Ni, 1.3 Å from the plane", "such_places_per_nm2": 1.92, "r²SCAN+rVV10": {"site_without_the_guest": {"neighbours": "6 Al at a mean 2.45 Å and 4 Ni at a mean 2.83 Å", "Voronoi_volume_A3": 15.5}, "guest_off_that_site_A": 0.83, "guest_to_neighbours_A": {"Ni": [2.35], "Al": [2.4, 2.4, 2.6, 2.85, 2.86], "C": [3.21, 3.34, 3.54, 3.6, 3.77, 3.86, 3.96]}, "guest_Voronoi_volume_A3": 17.9, "largest_move_of_the_host_A": 0.17, "guest_Bader_charge_e": -1.66, "segregation_energy_eV": -1.9}}, {"form": "in place of Ni, 3.9 Å from the plane (the tightest site)", "such_places_per_nm2": 1.92, "r²SCAN+rVV10": {"site_without_the_guest": {"neighbours": "8 Al at a mean 2.50 Å and 6 Ni at a mean 2.83 Å", "Voronoi_volume_A3": 11.8}, "guest_off_that_site_A": 0.51, "guest_to_neighbours_A": {"Ni": [2.4, 2.4, 2.5], "Al": [2.5, 2.5, 2.52, 2.58, 2.65, 2.65, 2.7, 2.92]}, "guest_Voronoi_volume_A3": 12.4, "largest_move_of_the_host_A": 0.48, "guest_Bader_charge_e": -1.67, "segregation_energy_eV": -0.65}}], "lowest_form": {"segregation_energy_eV": {"r²SCAN+rVV10": -1.91, "rev-vdW-DF2": -1.72, "RPBE+D4": -1.5}, "agreement": "The methods agree on the sign. In r²SCAN+rVV10, rev-vdW-DF2 and RPBE+D4 the interface binds the guest. They span 0.41 eV, or 21% of the largest."}, "cohesion": {"method": "The cell is parted between its two materials by 13 Å of vacuum, with a dipole correction, and relaxed. The change in the work of separation is the guest's energy on the faces less that in its lowest form at the interface (Rice and Wang's measure), so a positive one strengthens it and a negative one embrittles it. This is ideal brittle parting, with no plasticity, and it matters only as far as the guest gathers there. r²SCAN+rVV10 relaxed 1 of the potential's forms on the faces. The two materials stay joined at the cell's second interface.", "lab_check": "This sort missed its lab check, of the sign of a guest's effect on adhesion. With the guest in the lowest form that counted on either face, r²SCAN (in some cases r²SCAN+rVV10) had the right sign in 12 of 13 cases where it lowers a measured adhesion, and in 6 of 11 where it raises one (3 of 11 before we found values on oxides' faces unsound, and stopped counting them). With the guest kept on the wire's face those were 9 of 13 and 9 of 11. Most of the measurements are loose, and a bare face can be far more reactive than a real one.", "with_the_guest_on_the_face_of_the_wire": {"form": "in place of Ni, 0.9 Å beyond the outermost plane of the face of NiAl", "r²SCAN+rVV10": {"site_without_the_guest": {"neighbours": "6 Al at a mean 2.45 Å and 4 Ni at a mean 2.83 Å"}, "guest_off_that_site_A": 1.39, "guest_to_neighbours_A": {"Ni": [2.27], "Al": [2.39, 2.39, 2.9]}, "largest_move_of_the_host_A": 0.14, "guest_Bader_charge_e": -1.45, "change_in_work_function_eV": 0.02, "segregation_energy_eV": -1.96}, "change_in_work_of_separation_eV_per_guest": {"r²SCAN+rVV10": -0.06, "rev-vdW-DF2": -0.03, "RPBE+D4": 0.07}, "at_this_coverage": {"r²SCAN+rVV10": {"J_m2": -0.01, "percent_of_the_clean_work": -2.4}}, "agreement": "The methods disagree on the sign. In r²SCAN+rVV10 it lowers the work of this parting, which may not be the easiest. In RPBE+D4 it raises the work of this parting, which may not be the easiest. In rev-vdW-DF2 the value is within 0.05 eV of zero. They span 0.13 eV, or 186% of the largest."}, "with_the_guest_on_the_face_of_the_other_material": "No form there counted, so there's no value, though that parting may be the easier one."}, "structure": {"about": "The lowest form at the interface, relaxed in r²SCAN+rVV10, in Å, from the guest outwards. The interface is normal to z.", "cell": [[8.573, 0.0, 0.0], [0.0, 12.123, 0.0], [-4.121, 0.0, 20.717]], "atoms": "P 0.00 0.00 0.00; Ni -2.28 0.00 -0.56; Al -0.89 -2.17 -0.48; Al -0.89 2.17 -0.48; Al -0.81 0.00 -2.48; Al 1.99 -2.00 -0.49; Al 1.99 2.00 -0.49; Al 1.97 0.00 -2.47; C -0.18 -0.36 3.17; Ni 0.58 -2.08 -2.62; Ni 0.58 2.08 -2.62; C -0.90 0.85 3.17; C 1.24 -0.36 3.16; Ni 3.56 0.00 -0.65; C -0.90 -1.57 3.15; C -0.18 2.06 3.14; C 1.96 0.85 3.14; C 1.24 2.06 3.13; Ni -2.27 -2.01 -2.56; Ni -2.27 2.02 -2.56; C -2.33 0.85 3.15; C 1.96 -1.57 3.14; Ni 0.61 -4.03 -0.67; Ni 0.61 4.04 -0.66; C -0.18 -2.79 3.13; C -2.33 -1.57 3.14; Al -3.71 2.04 -0.42; Al -3.72 -2.04 -0.43; C 1.24 -2.79 3.13; C -3.05 -0.36 3.15; Al -3.67 0.00 -2.56; Ni 0.58 0.00 -4.50; C -0.90 3.28 3.13; C 3.38 0.85 3.14; Ni 3.42 -1.99 -2.55; Ni 3.42 1.99 -2.55; Ni -2.33 -4.08 -0.65; Ni -2.33 4.09 -0.64; C -3.05 2.06 3.13; C 3.38 -1.57 3.13; Al -0.86 -4.06 -2.56; Al -0.86 4.07 -2.56; C 1.96 3.28 3.12; Ni -2.26 0.00 -4.54; Al -0.85 -2.03 -4.58; Al -0.86 2.03 -4.58; C -2.33 3.28 3.12; C -0.90 -4.00 3.12; C -3.05 -2.79 3.12; Al 2.02 -4.05 -2.57; Al 2.02 4.05 -2.57; Ni 3.43 -4.04 -0.63; Ni 3.43 4.04 -0.63; Al 2.01 -2.02 -4.58; Al 2.01 2.02 -4.58; C 1.96 -4.00 3.11; C -0.18 4.49 3.11; C -4.47 -0.36 3.14; C -2.33 -4.00 3.11; C 1.24 4.49 3.11; C 3.38 3.28 3.12; Ni 3.43 0.00 -4.54; C -4.47 2.06 3.13; Al -3.73 -4.02 -2.56; Al -3.73 4.03 -2.56; C -0.18 -5.21 3.11; C 3.38 -4.00 3.11; C -4.47 -2.79 3.12; Al -0.84 -6.06 -0.46; Ni 0.58 -4.05 -4.58; Ni 0.58 4.06 -4.58; C 1.24 -5.21 3.10; C -3.05 4.49 3.11; Al 2.00 -6.06 -0.44; C -0.20 -0.41 6.45; Ni -2.29 -4.04 -4.57; Ni -2.29 4.05 -4.57; C 0.52 0.81 6.45; C -0.90 5.70 3.10; Ni 0.59 -6.06 -2.56; Al -0.84 0.00 -6.58; C -1.62 -0.41 6.45; C 0.52 -1.62 6.45; C -0.20 2.02 6.45; C 1.96 5.70 3.10; C -3.05 -5.21 3.10; C 1.95 0.81 6.45; Al 2.00 0.00 -6.57; C -2.33 5.70 3.10; C -2.34 0.81 6.45; C 1.95 -1.62 6.45; Ni 0.58 2.02 -6.61; Ni 0.58 -2.02 -6.61; C -1.62 2.02 6.45; Al 4.86 -2.01 -4.57; Ni -2.31 -6.06 -2.56; Al 4.86 2.02 -4.57; C 2.66 -0.41 6.45; Ni 3.44 -4.03 -4.58; Ni 3.44 4.04 -4.58; C -0.20 -2.83 6.45; C -2.34 -1.62 6.45; C -4.47 4.49 3.11; Al -3.74 -6.06 -0.44; C -1.62 -2.83 6.45; C 0.52 3.23 6.45; C 2.67 2.02 6.45; Ni -2.28 -2.01 -6.60; Ni -2.28 2.02 -6.60; C 3.38 5.70 3.10; Ni 3.44 -6.06 -2.58; C 1.95 3.23 6.45; C -3.77 0.81 6.45; C 2.67 -2.83 6.45; C -4.47 -5.21 3.10; C -2.34 3.23 6.45; C 0.52 -4.04 6.45; Al -0.86 -6.06 -4.57; C -3.76 -1.62 6.45; Ni 3.44 2.02 -6.61; Ni 3.44 -2.02 -6.61; Al -0.85 4.04 -6.59; Al -0.85 -4.04 -6.59; C -0.20 4.44 6.45; C 1.95 -4.04 6.45; Al 2.01 -6.06 -4.58; C -4.48 -0.41 6.45; C -2.34 -4.04 6.45; Al 2.01 4.04 -6.60; Al 2.01 -4.04 -6.60; C -1.62 4.44 6.45; C -4.48 2.02 6.45; C -3.77 3.23 6.45; Al 4.86 0.00 -6.57; C 2.66 4.44 6.45; C -0.20 -5.26 6.45; C -4.48 -2.83 6.45; C -1.62 -5.26 6.45; C -3.77 -4.04 6.45; C 0.52 5.66 6.45; Ni 0.58 0.00 -8.59; C 2.67 -5.26 6.45; C 1.95 5.66 6.45; Ni -2.28 0.00 -8.59; C -2.34 5.66 6.45; Al -0.85 2.02 -8.62; Al -0.85 -2.02 -8.62; Ni 0.58 -6.06 -6.59; Al 4.86 -6.06 -4.58; C -4.48 4.44 6.45; Al 2.01 2.02 -8.62; Al 2.01 -2.02 -8.62; Al 4.86 -4.04 -6.60; Al 4.86 4.04 -6.60; Ni 3.43 0.00 -8.59; Ni -2.29 -6.06 -6.61; C -3.76 5.66 6.45; C -4.48 -5.26 6.45; Ni 0.58 4.04 -8.60; Ni 0.58 -4.04 -8.60; Ni 3.44 -6.06 -6.62; Ni -2.28 4.04 -8.60; Ni -2.28 -4.04 -8.60; Al 0.74 0.00 10.01; Al 4.86 -2.02 -8.62; Al 4.86 2.02 -8.62; Ni 3.44 4.04 -8.60; Ni 3.44 -4.04 -8.60; Al -2.11 0.00 10.00; Ni -0.69 2.02 10.18; Ni -0.69 -2.02 10.18; Al -0.85 6.06 -8.62; Ni 2.17 -2.02 10.18; Ni 2.18 2.02 10.18; Al 2.00 6.06 -8.62; Al 0.74 -4.04 10.00; Al 0.74 4.04 10.01; Ni -3.54 -2.02 10.18; Ni -3.55 2.02 10.18; Al -2.11 4.04 10.00; Al -2.11 -4.04 10.00; Al -4.97 0.00 10.00; Al 4.86 6.06 -8.62; Ni -0.69 6.06 10.18; Al -4.97 4.04 10.00; Al -4.97 -4.04 10.01; Ni 2.17 6.06 10.18; Ni -3.54 6.06 10.18"}, "run_times": ["r²SCAN+rVV10 stresses of the perfect crystal, for its lattice, in the DFT code (2 atoms): 11 s on 16 vCPUs (AMD EPYC).", "relaxations with the learned potential PET-MAD, which propose the guest's sites, 3 runs (128 to 188 atoms): 89 to 807 s each on 16 vCPUs (AMD EPYC).", "r²SCAN+rVV10 relaxation, 22 runs (128 to 188 atoms): 179 to 3,476 s each on 8 vCPUs (AMD EPYC, AMD EPYC 9755, Intel Xeon).", "r²SCAN+rVV10 single point, with a search for lower electronic states, in the DFT code, 3 runs (128 to 188 atoms): 189 to 492 s each on 16 vCPUs (AMD EPYC).", "rev-vdW-DF2 stresses of the perfect crystal, for its lattice, in the DFT code (2 atoms): 11 s on 16 vCPUs (AMD EPYC).", "rev-vdW-DF2 single point, with a search for lower electronic states, in the DFT code, 2 runs (128 atoms): 89 to 277 s each on 16 vCPUs (AMD EPYC, Intel Xeon).", "RPBE+D4 stresses of the perfect crystal, for its lattice, in the DFT code (2 atoms): 8 s on 16 vCPUs (AMD EPYC).", "RPBE+D4 single point, with a search for lower electronic states, in the DFT code, 2 runs (128 atoms): 61 to 98 s each on 16 vCPUs (AMD EPYC).", "r²SCAN+rVV10 single point, with a search for lower electronic states, in the DFT code, 8 runs (188 atoms): 40 to 57 s each on one H100.", "rev-vdW-DF2 single point, with a search for lower electronic states, in the DFT code, 2 runs (188 atoms): 28 s each on one H100.", "rev-vdW-DF2 single point, with a search for lower electronic states, in the DFT code, 2 runs (188 atoms): 20 to 24 s each on one H200.", "RPBE+D4 single point, with a search for lower electronic states, in the DFT code, 2 runs (188 atoms): 25 to 27 s each on one H100.", "RPBE+D4 single point, with a search for lower electronic states, in the DFT code, 2 runs (188 atoms): 18 to 23 s each on one H200.", "r²SCAN+rVV10 single point, with a search for lower electronic states, in the DFT code (188 atoms): 57 s on one H200."]}